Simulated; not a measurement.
{"material": "amorphous Si₅₁La₃₄B₁₅ oxide", "nominal_atomic_percent": {"B": 5.44, "La": 12.34, "O": 63.7, "Si": 18.51}, "how_its_cells_were_made": "The learned potential PET-MAD-S 1.6 cooled 6 melts of about 101 atoms (starting temperature 4100 to 4500 K) at 110 to 120 K/ps, with its pressure corrected to DFT's, to 45% of their starting temperature, and then to 300 K in a few ps. VASP, in r²SCAN+rVV10 without spin, then relaxed each glass's atoms and volume at 0 K. Springs kept the hot anions from pairing. So fast a quench leaves more disorder than a real glass has, and the composition may really crystallise or unmix.", "cell": "Number 3 of 6. One cell's values scatter about the glass's.", "atoms_in_the_cell": {"B": 6, "La": 12, "O": 65, "Si": 19}, "structure": {"method": "A learned potential's quench, last relaxed in r²SCAN+rVV10 by our DFT code.", "cubic_cell_side_angstrom": 11.228, "positions_angstrom": {"B": [[4.7, 4.18, 6.12], [9.27, 4.11, 0.21], [1.57, 4.64, 6.21], [9.4, 1.15, 7.46], [0.52, 9.36, 6.39], [1.78, 4.87, 9.43]], "La": [[1.87, 1.06, 4.98], [10.11, 4.48, 8.26], [7.08, 5.59, 1.64], [10.67, 3.69, 3.96], [10.86, 6.68, 1.78], [1.11, 8.35, 9.61], [7.13, 2.73, 5.75], [9.58, 1.0, 10.45], [6.9, 8.13, 4.06], [6.61, 7.24, 7.93], [9.53, 11.12, 4.34], [4.64, 2.11, 0.88]], "O": [[7.98, 9.94, 2.85], [0.98, 8.39, 0.76], [3.33, 8.82, 1.95], [1.69, 8.64, 6.3], [8.63, 8.87, 8.67], [2.89, 9.74, 9.92], [8.82, 1.21, 6.24], [7.5, 4.89, 8.51], [3.52, 2.35, 8.75], [5.6, 7.32, 2.04], [1.26, 3.6, 9.04], [8.52, 9.47, 0.08], [5.12, 9.09, 0.05], [3.08, 4.9, 9.89], [8.69, 9.64, 6.04], [9.93, 6.05, 4.09], [10.14, 7.51, 10.46], [10.12, 3.51, 10.61], [6.53, 3.21, 1.82], [7.34, 5.61, 3.97], [10.92, 8.92, 7.44], [4.99, 0.24, 10.04], [5.2, 4.02, 7.45], [7.47, 7.21, 10.21], [4.48, 6.93, 8.83], [1.46, 10.79, 1.94], [5.62, 5.35, 10.62], [0.98, 4.93, 2.36], [11.1, 1.47, 4.1], [8.13, 6.84, 6.1], [3.8, 0.48, 3.27], [1.91, 3.27, 4.04], [3.7, 6.9, 0.22], [2.58, 3.9, 6.84], [8.5, 1.42, 1.24], [3.61, 7.68, 4.8], [1.94, 5.77, 5.53], [7.57, 0.44, 9.54], [7.91, 4.22, 10.99], [4.87, 3.16, 5.27], [8.28, 2.26, 3.72], [2.38, 9.87, 3.99], [0.01, 10.56, 10.88], [8.87, 4.31, 5.78], [5.85, 1.51, 7.82], [0.22, 10.4, 5.62], [3.72, 11.09, 0.93], [3.78, 10.11, 6.14], [8.61, 7.6, 1.95], [5.86, 3.06, 9.8], [1.49, 1.49, 7.25], [10.34, 9.62, 2.03], [0.97, 5.91, 9.26], [5.92, 8.64, 6.05], [3.16, 3.46, 1.65], [9.78, 11.15, 8.02], [5.3, 9.68, 3.45], [9.46, 4.7, 1.42], [5.86, 0.15, 5.29], [4.57, 5.52, 5.79], [3.4, 5.43, 3.38], [5.9, 10.26, 7.87], [6.24, 0.94, 2.72], [9.58, 2.25, 8.24], [0.28, 4.29, 6.34]], "Si": [[2.14, 2.73, 7.95], [9.41, 9.65, 7.45], [2.89, 9.03, 5.26], [8.71, 8.21, 10.22], [5.34, 11.22, 3.68], [2.99, 10.35, 2.42], [5.02, 2.76, 8.43], [5.4, 10.12, 6.33], [3.38, 6.08, 4.85], [0.44, 9.89, 1.05], [8.61, 5.75, 5.01], [2.39, 4.24, 2.83], [6.17, 0.27, 8.89], [4.2, 6.09, 10.13], [4.48, 8.03, 1.14], [8.77, 9.19, 1.67], [6.79, 4.45, 9.86], [4.11, 10.27, 10.77], [7.5, 2.0, 2.33]]}}, "density": {"method": "The volume that VASP's r²SCAN+rVV10 gave after the learned potential's quench.", "known_error": "It was 4% from the measured density (root mean square) in 45 oxide glasses and dense films.", "g_per_cm3": 3.88}, "thermal_conductivity": {"method": "Calculated by the harmonic theory of Allen and Feldman, in r²SCAN+rVV10 without spin, by our plane-wave PAW DFT code. That relaxed the cell's atoms again at its volume, to 0.003 eV/Å, and found its force constants by perturbation theory, at 500 eV and Γ. They were interpolated to 4×4×4 wavevectors, with the long-ranged forces of the Born charges. A mode's diffusivity sums its couplings to the others by the heat flux, and we gave that sum's delta function a Gaussian's standard deviation of 1.3 meV, which is four spacings of the lower half of the modes. The modes have Bose–Einstein statistics, and the structure is frozen at every temperature. Anharmonicity, the long free paths of sound waves, any electrons' heat and a film's interfaces are left out.", "known_error": "It usually reads low, and it failed its check on films. For about 55 bulk oxide glasses at room temperature, it gave a median 0.8 of the measured value, and 0.65 to 1.1 for eight in ten. About a quarter of those were measured as diffusivities, which we multiplied by our own heat capacities. For 19 oxide and nitride films the median was 0.8 too, but that range was 0.5 to 1.6, and it predicted the changes between one laboratory's films no better than assuming none. In–Zn and In–Ga–Zn oxides read 0.45 to 0.75, and no oxide of Hf or Zr could be checked. Other temperatures are nearly unchecked, and the cold values can be much lower still, as Si₃N₄'s was at 100 K.", "at_300_k_w_per_m_k": 0.588, "along_x_y_and_z_at_300_k_w_per_m_k": [0.577, 0.567, 0.619], "by_temperature_w_per_m_k": {"100 K": 0.33, "150 K": 0.431, "200 K": 0.5, "250 K": 0.55, "300 K": 0.588, "400 K": 0.64, "500 K": 0.673, "600 K": 0.695}}, "dielectric_response": {"method": "Perturbation theory in r²SCAN+rVV10 by our DFT code, on a shifted 2×2×2 mesh, with the ions' part from the harmonic modes at Γ. One soft mode can dominate that part in a cell.", "known_error": "These weren't themselves checked against measurements. In 356 oxide cells both constants were a median 2% above those of a method in VASP, whose static constant erred by about 25% against measured oxides. That one was 1.6 to 1.8 times too high for five of nine films with much La or Zr, and only 0.4 to 0.6 of the four highest measured constants, those of Nb₂O₅, SrTa₂O₆, LaLuO₃ and a bismuth borate.", "electronic_dielectric_constant": 2.92, "static_dielectric_constant": 9.64, "mean_born_charges_e": {"B": 2.22, "La": 3.96, "O": -1.89, "Si": 3.27}}, "run_times": ["r²SCAN+rVV10 relaxation, perturbation theory with a field and Allen–Feldman sums in our DFT code (102 atoms): 543 s on 16 vCPUs (AMD EPYC)."]}